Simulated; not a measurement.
{"formula": "RhIr2Sn4", "space_group": "R-3m", "property": "Mössbauer parameters", "of": {"nucleus": "119Sn"}, "method": {"name": "r²SCAN", "program": "dft", "known_error": "In our tests its isomer shifts missed 27 measured ones by 0.12 mm/s on average, and its splittings were typically a quarter off, and too large for tin(II)."}, "notes": ["The parameters are for atoms at rest. Velocities are for the γ ray of 23.87 keV. The splitting has the sign of eQVzz, for the excited level's tabulated quadrupole moment Q of −132 mb (Stone, IAEA, INDC(NDS)-0833, 2021). A site's number counts its element's sites in the structure's order.", "The isomer shift is against CaSnO₃ or SnO₂, from the density at the nucleus by a straight line that is fitted to the measured shifts of 27 sites. How well it ranks similar crystals hasn't been tested.", "Spin–orbit coupling is left out, which can move the gradients at and beside Ir and Sn. In our tests it moved some heavy elements' by next to nothing, and Bi's in Bi₂Se₃ by over half."], "values": {"sites": {"Sn1": {"isomer_shift_mm_per_s": 1.64, "quadrupole_splitting_mm_per_s": -0.3, "Vzz_1e21_V_per_m2": 3.59, "asymmetry": 0, "Vzz_axis": "along c (towards a neighbouring Ir)"}, "Sn2": {"isomer_shift_mm_per_s": 1.79, "quadrupole_splitting_mm_per_s": -0.79, "Vzz_1e21_V_per_m2": 9.47, "asymmetry": 0, "Vzz_axis": "along c"}}, "mean_isomer_shift_mm_per_s": 1.71}, "structure": {"cell": {"a": 4.155, "c": 28.461}, "sites": [["Rh", "3a", 0, 0, 0], ["Ir", "6c", 0, 0, 0.097], ["Sn", "6c", 0, 0, 0.1985], ["Sn", "6c", 0, 0, 0.3793]], "relaxed_in": "r²SCAN", "starting_structure": "a calculated one from the Alexandria database"}, "ground_state": {"method": "r²SCAN", "program": "dft", "energy_above_hull_meV_per_atom": 43, "magnetic_order": "none"}, "notes_on_the_results": {"notes": ["By Löwdin's projections, Sn1's valence shell holds 1.35 s and 2.51 p electrons, of which the p orbital along the axis of Vzz holds 0.85 electrons, and the two across it 0.83 each on average; Sn2's valence shell holds 1.46 s and 2.54 p electrons, of which the p orbital along the axis of Vzz holds 0.79 electrons, and the two across it 0.88 each on average. These counts move charge from anions to cations, so they compare only between sites with like neighbours, and to about 0.03 electron. In our tests an imbalance of under 0.2 electron followed the gradient poorly. In a few test crystals an s electron was worth about +3.6 mm/s of shift, and a p electron −0.4."]}, "run_times": {"this_property": ["r²SCAN single point with electric field gradients (7 atoms, 3,267 k-points): 14 s on 16 vCPUs (AMD EPYC).", "r²SCAN single point with electric field gradients (7 atoms, 1,350 k-points): 20 s on 4 vCPUs (AMD EPYC).", "r²SCAN single point (7 atoms, 722 k-points): 25 s on 4 vCPUs (AMD EPYC).", "Together these used 6.7 vCPU-minutes."]}}